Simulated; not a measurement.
{"formula": "AuSb(PO4)2", "space_group": "C2/m", "property": "band gap", "method": {"name": "HSE06, without phonons or spin–orbit coupling, but for the values that name the coupling", "program": "dft", "known_error": "In our tests on 31 oxides and halides of Zn, Cd, Ga, In, Ge, Sn or Sb, HSE06's gap was nearly always narrower than the measured one, by 0.55 eV on average."}, "notes": ["HSE06's band edges were sought on its k-mesh, at points where the ground state's bands lie at or near their edges, and where its own levels pointed to a narrower gap. So a place that symmetry doesn't fix is usually taken from those bands, and is only rough.", "The change that spin–orbit coupling makes to the gap is from HSE06 made self-consistent with it.", "Coordinates of k are in the reciprocal axes of the conventional cell."], "values": {"band_gap_eV": 2.88, "gap_type": "indirect", "valence_top_at": "near k = (0.3, 0.51, 0.3)", "conduction_bottom_at": "Γ", "least_direct_gap_eV": 3.04, "least_direct_gap_at": "Γ", "band_gap_with_spin_orbit_eV": 2.62, "least_direct_gap_with_spin_orbit_eV": 2.74}, "structure": {"cell": {"a": 8.319, "b": 5.212, "c": 8.458, "beta": 100.99}, "sites": [["Au", "2a", 0, 0, 0], ["Sb", "2c", 0, 0, 0.5], ["P", "4i", 0.3169, 0, 0.3076], ["O", "4i", 0.2174, 0, 0.4446], ["O", "4i", 0.2245, 0, 0.1393], ["O", "8j", 0.0688, 0.2614, 0.6654]], "relaxed_in": "r²SCAN", "starting_structure": "a calculated one from the Alexandria database"}, "ground_state": {"method": "r²SCAN", "program": "dft", "energy_above_hull_meV_per_atom": 30, "band_gap_eV": 1.98, "band_gap_with_spin_orbit_eV": 1.69, "magnetic_order": "none"}, "run_times": {"this_property": ["HSE06 single point with band energies, 2 runs (12 atoms): 16 s (24 k-points, bands at 2 k-points) and 25 s (63 k-points, bands at 7 k-points) on 16 vCPUs (AMD EPYC).", "HSE06+SOC single point with band energies (12 atoms, 24 k-points, bands at 2 k-points): 82 s on 16 vCPUs (AMD EPYC).", "Together these used 33 vCPU-minutes."]}}